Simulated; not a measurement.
{"formula": "In2TeSe4", "space_group": "I4/m", "property": "phonon spectrum", "method": {"name": "harmonic phonons by finite displacements in r²SCAN+rVV10", "program": "The DFT code for the forces and phonopy 4.13 for the interpolation, with our own scripts for the force constants and sums", "known_error": "In our tests of r²SCAN on insulators without moments, the highest optical frequency at Γ, without any longitudinal shift, was typically 1.3% from the measured one (91 crystals) and the entropy at 298 K 1.2% (62), with nine in ten within about 6 and 4%, but one soft polar mode was 30% too low."}, "notes": ["The force constants are from frozen waves at 4 distinct wavevectors, on a superlattice that is at least 12 Å across.", "The LO–TO splitting is from Born charges and ε∞ found by perturbation theory with r²SCAN.", "The sums over the modes are given whether or not the crystal survives to each temperature, and leave out anharmonicity and thermal expansion.", "An instability between the calculated wavevectors could be missed, as could a weak one to a uniform strain.", "The Debye temperature is that of a Debye spectrum with the same mean frequency, and can lie far from the usual one, which rests on the sound waves.", "The dispersion's lines are in the reciprocal axes of the conventional cell, and run from Γ up to the wave that doubles the primitive cell. A point with * is interpolated, which is least sure for the lowest branches, and can make a real mode imaginary. At ζ = 0 the longitudinal modes have their shift for that direction.", "Wavevectors q are in the reciprocal axes of the conventional cell.", "The values leave out spin–orbit coupling.", "The remaining notes are on the crystal's structure and ground state.", "The gap in r²SCAN+rVV10 is typically 20 to 30% too narrow, by our tests."], "values": {"has_imaginary_modes": false, "highest_frequency_cm-1": 245, "optical_frequencies_at_gamma_cm-1": [52, 52, 78, 78, 97, 111, 113, 113, 132, 140, 156, 179, 179, 185, 194, 196, 196, 244], "frequencies_at_zone_boundary_cm-1": {"q = (1/2, 0, 1/2)": [33, 42, 51, 56, 59, 67, 80, 84, 97, 115, 131, 132, 137, 170, 174, 178, 184, 205, 212, 221, 227], "q = (1/2, 1/2, 0)": [38, 44, 49, 49, 54, 60, 64, 95, 96, 135, 136, 138, 151, 154, 180, 186, 187, 191, 204, 220, 235], "q = (0, 0, 1)": [44, 44, 46, 46, 60, 67, 67, 89, 119, 119, 121, 123, 145, 168, 173, 173, 192, 198, 213, 213, 245]}, "dispersion_cm-1": {"(ζ, 0, 0)": {"ζ = 0": [0, 0, 0, 52, 52, 78, 78, 97, 111, 113, 132, 140, 153, 156, 179, 179, 185, 194, 196, 217, 244], "ζ = 1/4*": [19, 20, 32, 47, 55, 69, 73, 97, 108, 115, 133, 140, 153, 156, 177, 181, 186, 194, 201, 218, 242], "ζ = 1/2*": [35, 36, 42, 53, 55, 59, 63, 94, 109, 117, 133, 140, 150, 159, 174, 183, 187, 194, 205, 220, 239], "ζ = 3/4*": [43, 43, 45, 47, 60, 63, 63, 91, 114, 118, 127, 131, 147, 163, 173, 179, 190, 197, 210, 216, 242], "ζ = 1": [44, 44, 46, 46, 60, 67, 67, 89, 119, 119, 121, 123, 145, 168, 173, 173, 192, 198, 213, 213, 245]}, "(ζ, ζ, 0)": {"ζ = 0": [0, 0, 0, 52, 52, 78, 78, 97, 111, 113, 132, 140, 153, 156, 179, 179, 185, 194, 196, 217, 244], "ζ = 1/8*": [14, 18, 21, 51, 52, 73, 75, 97, 105, 122, 133, 140, 153, 156, 178, 180, 185, 194, 198, 217, 242], "ζ = 1/4*": [27, 32, 39, 48, 52, 65, 69, 97, 99, 129, 135, 140, 152, 155, 178, 182, 185, 193, 201, 218, 240], "ζ = 3/8*": [35, 42, 46, 50, 53, 61, 63, 96, 96, 134, 136, 140, 151, 155, 179, 185, 186, 192, 203, 219, 236], "ζ = 1/2": [38, 44, 49, 49, 54, 60, 64, 95, 96, 135, 136, 138, 151, 154, 180, 186, 187, 191, 204, 220, 235]}, "(0, 0, ζ)": {"ζ = 0": [0, 0, 0, 52, 52, 78, 78, 100, 111, 113, 113, 132, 140, 156, 179, 179, 185, 196, 196, 224, 244], "ζ = 1/4*": [12, 12, 41, 53, 53, 78, 78, 101, 102, 111, 111, 131, 132, 167, 178, 178, 183, 199, 199, 227, 239], "ζ = 1/2*": [25, 25, 54, 54, 73, 77, 77, 80, 106, 111, 111, 126, 134, 177, 177, 177, 179, 204, 204, 226, 235], "ζ = 3/4*": [35, 35, 52, 52, 64, 72, 72, 86, 115, 115, 116, 124, 140, 172, 174, 174, 186, 209, 210, 210, 242], "ζ = 1": [44, 44, 46, 46, 60, 67, 67, 89, 119, 119, 121, 123, 145, 168, 173, 173, 192, 198, 213, 213, 245]}}, "density_of_states": {"bin_width_cm-1": 20, "percent_of_modes": [0, 6, 17, 11, 7, 5, 14, 3, 11, 9, 11, 5, 1]}, "mean_frequency_cm-1": 126, "mean_frequency_by_element_cm-1": {"In": 120, "Te": 93, "Se": 138}, "debye_temperature_of_the_mean_frequency_K": 242, "widest_gap_cm-1": 0, "zero_point_energy_meV_per_atom": 23.5, "vibrational_free_energy_meV_per_atom": {"50 K": 22, "100 K": 16, "200 K": -11, "298 K": -49, "600 K": -209, "1000 K": -482}, "vibrational_entropy_J_per_K_mol_atoms": {"50 K": 7.4, "100 K": 17.7, "200 K": 32.4, "298 K": 41.8, "600 K": 58.9, "1000 K": 71.5}, "isochoric_heat_capacity_J_per_K_mol_atoms": {"50 K": 11.0, "100 K": 18.6, "200 K": 23.0, "298 K": 24.0, "600 K": 24.7, "1000 K": 24.9}, "isochoric_specific_heat_at_298_K_J_per_g_K": 0.25, "mean_on_site_force_constant_N_per_m": {"In": 134, "Te": 77, "Se": 105}, "rms_displacement_along_one_axis_at_298_K_Å": {"In": 0.129, "Te": 0.122, "Se": 0.121}, "rms_displacement_along_one_axis_at_0_K_Å": {"In": 0.044, "Te": 0.043, "Se": 0.046}, "rms_displacement_by_axis_at_298_K_Å": {"In": {"c": 0.094, "perpendicular to c": 0.144}, "Te": {"c": 0.107, "perpendicular to c": 0.129}, "Se": {"c": 0.122, "perpendicular to c": 0.12}}}, "structure": {"cell": {"a": 7.566, "c": 6.965}, "sites": [["In", "4d", 0, 0.5, 0.25], ["Te", "2a", 0, 0, 0], ["Se", "8h", 0.1891, 0.3236, 0]], "relaxed_in": "r²SCAN+rVV10", "starting_structure": "a calculated one from the Alexandria database"}, "ground_state": {"method": "r²SCAN+rVV10", "program": "dft", "energy_above_hull_meV_per_atom": 0, "magnetic_order": "none"}, "notes_on_the_results": {"notes": ["The optical frequencies at Γ are without the shift of the longitudinal modes, which takes none above the highest.", "The zone's boundary is listed only where a wave doubles the cell. The softest mode there has 36% of its kinetic energy on Se, 35% on In and 29% on Te, and moves the atoms mostly perpendicular to c. Te moves furthest.", "The spectrum has no gap wider than 6 cm⁻¹."]}, "run_times": {"this_property": ["r²SCAN+rVV10 single point, 9 runs (7 atoms, 128 k-points): 8 to 32 s each on 4 vCPUs, summing to 3.0 min.", "r²SCAN+rVV10 single point, 23 runs (14 atoms, 64 k-points): 11 to 22 s each on 16 vCPUs (AMD EPYC), summing to 6.4 min.", "r²SCAN DFPT permittivity and Born charges with their ground state (7 atoms, 72 k-points, 6×6×6 k-mesh for the density and further k-points of its own for the field's response): 28 s on 16 vCPUs (AMD EPYC).", "phonopy, phonon spectrum and thermal properties from given force constants (7 atoms): 2 s on 4 vCPUs (AMD EPYC).", "phonopy, phonon density of states from given force constants (7 atoms): 2 s on 4 vCPUs (AMD EPYC).", "phonopy, phonon dispersion from given force constants (7 atoms): 2 s on 4 vCPUs (AMD EPYC).", "Together these used 2.0 vCPU-hours."]}}